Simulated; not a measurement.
{"formula": "C13H9Cl2NO3S", "space_group": "P-1", "property": "spin–orbit splittings at the band edges", "method": {"name": "r²SCAN with spin–orbit coupling", "program": "dft", "known_error": "In our tests on 11 semiconductors with no atom heavier than tellurium, r²SCAN's split-off energies were typically 5% under the measured ones (in Carrier and Wei, arXiv:cond-mat/0403409), while its gaps are usually too narrow, and its spin splittings have had only one test against measurement (Sakano et al., arXiv:1205.3005)."}, "notes": ["The bands, and so the gap, were made self-consistent with spin–orbit coupling, with no atom moved.", "The crystal has an inversion, which with time reversal keeps every level twofold, so no band's spins are split.", "Coordinates of k are in the reciprocal axes of the conventional cell.", "The remaining notes are on the crystal's structure and ground state.", "In a crystal of molecules, the gap in r²SCAN+rVV10 was typically 35 to 45% narrower than by G₀W₀ in our tests."], "values": {"r²SCAN_gap_without_the_coupling_eV": 3.7, "r²SCAN_gap_with_the_coupling_eV": 3.7, "valence_top_at": "near k = (−0.04, 0.46, 0.48)", "conduction_bottom_at": "near k = (0.5, 0, 0.08)", "valence_spin_splitting_meV": 0, "valence_spin_splitting_coefficient_α_eV_Å": 0, "conduction_spin_splitting_meV": 0, "conduction_spin_splitting_coefficient_α_eV_Å": 0}, "structure": {"cell": {"a": 6.22, "b": 10.296, "c": 10.804, "alpha": 79.46, "beta": 73.33, "gamma": 84.61}, "sites": [["C", "2i", 0.0081, 0.1727, 0.0219], ["C", "2i", -0.008, 0.5173, 0.7349], ["C", "2i", 0.0032, 0.3947, 0.8319], ["C", "2i", 0.1538, 0.7018, 0.1429], ["C", "2i", 0.151, 0.8126, 0.0483], ["C", "2i", 0.1638, 0.2685, 0.9988], ["C", "2i", 0.16, 0.3791, 0.9039], ["C", "2i", 0.1678, 0.8939, 0.5946], ["C", "2i", 0.2347, 0.9888, 0.6504], ["C", "2i", 0.2961, 0.7767, 0.5803], ["C", "2i", 0.4265, 0.9611, 0.694], ["C", "2i", 0.447, 0.1568, 0.3182], ["C", "2i", 0.4889, 0.7504, 0.623], ["H", "2i", 0.0107, 0.0862, 0.0956], ["H", "2i", 0.0172, 0.9097, 0.5619], ["H", "2i", 0.1394, 0.0818, 0.6606], ["H", "2i", 0.2773, 0.688, 0.1979], ["H", "2i", 0.2733, 0.8874, 0.0286], ["H", "2i", 0.2857, 0.2604, 0.0543], ["H", "2i", 0.2969, 0.4569, 0.6133], ["H", "2i", 0.3, 0.1774, 0.2823], ["H", "2i", 0.4112, 0.341, 0.3875], ["O", "2i", 0.015, 0.7066, 0.4696], ["O", "2i", 0.1571, 0.3976, 0.2463], ["O", "2i", 0.4079, 0.6157, 0.4084], ["N", "2i", 0.1654, 0.5252, 0.6208], ["S", "2i", 0.2156, 0.6587, 0.5058], ["Cl", "2i", 0.3485, 0.501, 0.879], ["Cl", "2i", 0.5106, 0.0763, 0.7671]], "relaxed_in": "r²SCAN+rVV10", "starting_structure": "a measured one from the Crystallography Open Database"}, "ground_state": {"method": "r²SCAN+rVV10", "program": "dft", "energy_above_hull_meV_per_atom": 297, "magnetic_order": "none"}, "notes_on_the_results": {"notes": ["Without the coupling, neither edge is a threefold level that lies clear of the other bands, so no split-off energy is given.", "The remaining notes are on the crystal's structure and ground state.", "Its volume ends 6% smaller than in the measured structure from which it began. The calculation leaves out thermal and zero-point expansion."]}, "run_times": {"this_property": ["r²SCAN single point, 2 runs (58 atoms): 17 s (16 k-points) and 33 s (72 k-points) on 16 vCPUs (Intel Xeon).", "r²SCAN single point with band energies, 3 runs (58 atoms, 16 k-points): from 13 s (bands at 15 k-points) to 53 s (bands at 90 k-points) on 16 vCPUs (Intel Xeon), summing to 1.8 min.", "r²SCAN+SOC single point with band energies (58 atoms, 16 k-points, with a search for the band edges over many further k-points): 59 s on 16 vCPUs (Intel Xeon).", "Together these used 58 vCPU-minutes."]}}